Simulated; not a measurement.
{"formula": "FrYTe2", "space_group": "R-3m", "property": "refractive index and optical absorption", "method": {"name": "r²SCAN+rVV10 by independent particles, moved to HSE06's gap, without excitons, local fields, phonons or spin–orbit coupling", "program": "dft", "known_error": "In our tests on 54 crystals with direct gaps over 1.2 eV, it missed the refractive index measured below the gap by 3% on average, while Abbe numbers were about a quarter too high, and absorption near the edge was often only half the measured."}, "notes": ["If p, d or f levels of Te form a band edge, spin–orbit coupling mixes them, which can brighten a weak or forbidden transition, though not one that parity forbids, and can shrink the spread between polarisations.", "The onsets share the error of HSE06's gap. In our tests on 150 semiconductors to which it gave 1 to 4 eV, HSE06 missed the measured gap by 0.3 eV on average, and was up to about 1 eV too narrow in ionic ones.", "The remaining notes are on the crystal's structure and ground state.", "Nearly all the compounds of Fr from which the hull is built are copies of like elements' compounds, so a missing competing phase is likelier than usual.", "The gap in r²SCAN+rVV10 is typically 20 to 30% too narrow, by our tests.", "With spin–orbit coupling a gap in r²SCAN+rVV10 is usually too narrow, so it needn't be nearer the real one than the gap without."], "caution": "Some of these results are doubtful; see the notes after them.", "values": {"refractive_index_at_long_wavelengths": 2.48, "electronic_permittivity": 6.16, "refractive_index_at_589_nm": 2.78, "refractive_index_at_589_nm_by_polarisation": {"across c": 2.81, "along c": 2.7}, "birefringence_at_long_wavelengths": 0.064, "birefringence_at_589_nm": 0.113, "abbe_number": null, "onset_of_direct_absorption_at_1_per_μm_eV": 2.7, "onset_above_band_gap_eV": 0.76, "onset_of_direct_absorption_at_10_per_μm_eV": 2.85, "direct_absorption_at_589_nm_per_μm": 0, "efficiency_of_an_ideal_solar_cell_0.5_μm_thick_by_direct_absorption_percent": 6.2}, "structure": {"cell": {"a": 4.51, "c": 27.083}, "sites": [["Fr", "3a", 0, 0, 0], ["Y", "3b", 0, 0, 0.5], ["Te", "6c", 0, 0, 0.2292]], "relaxed_in": "r²SCAN+rVV10", "starting_structure": "a guess, made by putting other elements into another crystal's structure, with its cell estimated from like compounds, by learned potentials and a fit to DFT's volumes"}, "ground_state": {"method": "r²SCAN+rVV10", "program": "dft", "energy_above_hull_meV_per_atom": 0, "magnetic_order": "none"}, "notes_on_the_results": {"notes": ["Every transition is moved up by 0.38 eV, which makes the least direct gap 2.40 eV, as in HSE06. The band gap in HSE06 is 1.94 eV, and without phonons nothing is absorbed between the two.", "The transition across r²SCAN+rVV10's least direct gap, at Γ, is weak: its Kane energy 2|p|²/m is 0.05 eV, as a mean over polarisations (0.07 across c and 0.00 along c). That is summed over the 2 transitions within about 0.03 eV of the lowest. The first transition at that point whose mean Kane energy is 1 eV or more lies 0.26 eV higher.", "Some polarisation reaches 1 per μm at 2.66 eV, and at 2.75 eV all of them do, a spread of 0.09 eV. By axis, it is first reached at 2.75 eV across c and 2.66 eV along c.", "Up to 9 eV, the mean ε₂, smoothed by 0.1 eV, has peaks of 9.0 at 3.2 eV, 8.7 at 5.1 eV and 7.8 at 5.9 eV.", "The mean index rises by 0.3869 from 656 to 486 nm, for an Abbe number of 4.6, which doesn't count, since the crystal absorbs at or near those wavelengths.", "Sunlight (AM1.5G) offers 16.0 mA/cm² above the band gap of 1.94 eV, of which a film 500 nm thick on a mirror, with no reflection at its front, absorbs 4.2 by direct transitions. With only the radiative loss of a perfect absorber with that gap, a film's efficiency would be 6.2%. With so indirect a gap a real film also absorbs with a phonon's help, as silicon does, and could be far more efficient.", "Spin–orbit coupling, which is left out, narrows the least direct gap by 0.31 eV, and may move the onsets by as much. The absorption at 589 nm could then be much stronger. A solar cell's efficiency could be far from this one."]}, "run_times": {"this_property": ["HSE06 single point with band energies (4 atoms, 50 k-points, bands at 2 k-points): 11 s on 16 vCPUs (Intel Xeon).", "r²SCAN+rVV10 single point with independent-particle optics, 2 runs (4 atoms, 100 k-points): 21 s (1 k-point for the optics, 15 empty bands) and 8.7 min (33 empty bands, k·p interpolation between the k-points) on 4 vCPUs (Intel Xeon).", "Together these used 39 vCPU-minutes."]}}